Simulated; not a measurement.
{"material": "amorphous SiO₂/largely crystalline HfO₂ with an oxide layer of 50% Bi and 50% Ge", "family": "dipole layers between amorphous silica and largely crystalline hafnia", "design": {"dopant": "Ge", "codopant": "Bi", "share": 50}, "added_cations_1e14_per_cm2": {"Bi": 3.63, "Ge": 3.63}, "method": "Learned potentials made this structure. NEP89 quenched the two films, and PET-MAD relaxed them, and then, with every mass set to 25 u, melted the middle of the stack at 5000 K, held it at 3200 K for 4.5 ps, cooled it to 1400 K in 9 ps and then to 100 K, and relaxed it. r²SCAN at 500 eV (PAW, Γ point, dipole correction) then relaxed it for up to 12 steps, towards 0.12 eV/Å. Atoms tagged 0 stayed where the potentials put them, and those tagged 2 moved as one body. The undoped stacks' and crystalline oxides' values were calculated beforehand in the DFT code, with the same PAW files. A threshold shift is the vacuum step of a blank, which is the same stack with a layer of HfO₂, less this stack's.", "check_against_measurements": "This method missed its check: for six elements, differences between mean shifts were 0.32 V off, where 0.25 was allowed and predicting no change gives 0.44. That supports a large change's direction, and not its size. The other quantities are unchecked. No measured shift was compared for Bi. No measured shift was compared for Ge.", "limits": "There is no silicon channel, gate metal or fixed charge, and the layer was put at the interface by hand. The potentials have no explicit long-range electrostatics. PET-MAD's energies favour large dipoles more than r²SCAN's do, so it probably exaggerates differences between layers. The slab's free faces can set its gap. The melt's height is fixed by an assumed volume for each oxide, which the added thickness mostly repeats.", "note": "This is one small glass. Its step scatters from glass to glass by 0.6 to 1.2 V, depending on the layer, so only the mean of many is a prediction. A state's shares are as the DFT code divides it among the atoms, and another division would give other shares.", "zero_of_the_shifts": "The blank only adds HfO₂ to HfO₂, which should shift nothing, yet its vacuum step lies 0.26 ± 0.05 V from that of the stack with no layer, for an unknown cause. So the zero of these shifts is unsure by about that much, and those from the blank were mostly more negative than the measured ones.", "threshold_shift_of_all_cells_V": {"mean": -0.493, "standard_error": 0.067, "cells": 128, "mean_from_the_stack_with_no_layer": -0.228}, "r2SCAN": {"vacuum_step_hafnia_less_silica_eV": -1.204, "slab_gap_eV": 3.529, "highest_filled_state_shares": {"O": 0.87, "Si": 0.0, "Hf": 0.04, "Ge": 0.0, "Bi": 0.09}, "lowest_empty_state_shares": {"O": 0.56, "Si": 0.01, "Hf": 0.06, "Ge": 0.35, "Bi": 0.02}, "threshold_shift_V": 0.47, "largest_force_left_eV_per_angstrom": 0.093, "dopants": {"Bi": {"effective_coordination_number": 3.44, "oxygen_bond_angstrom": 2.17, "share_of_its_oxygens_on_Si": 0.53, "share_of_its_oxygens_on_Hf": 0.53}, "Ge": {"effective_coordination_number": 4.13, "oxygen_bond_angstrom": 1.794, "share_of_its_oxygens_on_Si": 0.14, "share_of_its_oxygens_on_Hf": 0.71}}, "Si_O_Si_bridges": 40, "oxygens_on_one_Si": 16, "O_O_bonds": 0}, "structure_from_the_learned_potentials": {"cell_angstrom": [10.5, 10.5, 30.0], "elements": "O O Si O O O O O O O Si O O O Si Si O O Si Si O O Si Si O O Si O Si Si O Si Si Si Si Si O Si Si O Si O Si O O O O O Si O O O O O O Si O O O O O O O Si O O Si O O O O O O Hf Hf Hf O O O Hf O O O O O Hf O O O Hf Hf Hf O O O Hf O O O O O Hf O O O O O O O Hf O O O O Hf O Hf O O Hf Hf O O O Hf O O O O O Hf O Hf Hf Hf Hf O Hf O O O Hf O Hf Ge Bi O O Bi Bi O Ge O Ge O Ge O O O O Bi O O O O O", "tags": "1010001011010010111101101000001110001111111110101111000010000010000101112211222121112211111212222121121221212212111112122111222222211112111222211111111111111111111111", "positions_angstrom": [[8.482, 8.383, 10.465], [10.096, 2.97, 6.418], [0.965, 10.044, 11.602], [10.276, 7.886, 8.541], [8.275, 9.634, 7.898], [0.673, 5.413, 7.66], [8.636, 5.292, 10.456], [6.567, 9.819, 5.753], [1.189, 6.49, 10.163], [1.319, 0.974, 12.219], [7.968, 6.648, 6.767], [3.692, 0.337, 10.325], [10.433, 0.871, 7.963], [6.603, 4.826, 8.759], [5.694, 9.031, 13.387], [10.237, 1.318, 6.408], [2.45, 4.348, 17.018], [8.136, 4.008, 13.209], [7.569, 3.03, 12.037], [1.203, 5.807, 11.627], [8.426, 7.992, 5.911], [3.44, 2.722, 11.521], [7.318, 5.35, 13.678], [3.906, 7.888, 8.317], [4.578, 9.654, 12.396], [9.047, 0.356, 5.784], [1.273, 0.52, 8.794], [5.052, 3.951, 6.938], [8.095, 9.594, 6.285], [8.754, 8.41, 8.85], [6.556, 3.914, 11.111], [3.683, 9.413, 11.065], [3.361, 1.905, 10.133], [2.573, 0.771, 6.254], [4.541, 2.48, 7.388], [5.128, 10.182, 6.418], [2.23, 9.017, 11.696], [0.411, 6.91, 14.409], [7.536, 7.631, 11.597], [6.993, 8.91, 12.432], [7.006, 5.219, 10.253], [6.831, 1.736, 12.634], [3.878, 4.231, 17.793], [2.653, 5.474, 12.279], [0.304, 6.475, 12.825], [2.347, 10.496, 7.689], [0.311, 2.306, 16.233], [4.578, 6.407, 8.168], [9.585, 3.974, 10.399], [0.471, 4.334, 11.209], [6.479, 6.677, 10.759], [8.9, 2.694, 11.135], [7.896, 7.128, 8.336], [5.435, 1.147, 7.1], [3.135, 2.264, 6.592], [9.962, 4.317, 7.38], [6.027, 10.056, 14.674], [4.354, 2.448, 8.995], [2.32, 7.533, 8.078], [6.473, 6.124, 6.41], [8.878, 5.3, 6.657], [1.109, 0.936, 5.573], [4.098, 8.375, 9.882], [0.96, 6.769, 8.554], [9.624, 3.639, 8.827], [4.681, 8.892, 7.303], [5.628, 5.337, 7.561], [1.856, 1.889, 9.478], [3.78, 10.468, 5.494], [10.201, 9.535, 12.498], [5.121, 4.362, 16.73], [0.706, 10.088, 9.993], [5.747, 5.646, 22.495], [7.002, 2.144, 24.076], [2.362, 8.779, 16.096], [3.42, 0.633, 18.921], [8.47, 5.648, 22.682], [5.748, 2.145, 22.494], [5.71, 0.395, 24.451], [3.168, 7.558, 19.143], [5.708, 7.401, 24.451], [1.679, 7.058, 20.349], [0.248, 5.694, 15.476], [9.966, 6.022, 18.431], [0.455, 3.897, 24.443], [9.586, 7.396, 22.97], [7.009, 7.308, 20.306], [4.692, 8.971, 18.693], [5.126, 0.748, 17.535], [0.394, 4.537, 17.16], [7.122, 4.643, 16.935], [7.004, 9.143, 24.076], [4.613, 0.349, 20.634], [3.222, 2.147, 22.691], [5.75, 9.141, 22.493], [9.584, 3.896, 22.968], [0.456, 0.396, 24.444], [0.906, 4.019, 19.122], [8.472, 9.145, 22.683], [1.928, 7.538, 14.593], [8.116, 0.497, 17.057], [4.334, 7.399, 22.981], [9.136, 0.779, 14.647], [8.151, 7.394, 24.5], [2.896, 3.896, 24.503], [7.262, 2.58, 15.625], [5.708, 3.899, 24.452], [4.082, 5.621, 18.814], [8.149, 3.896, 24.495], [1.747, 9.145, 24.076], [9.7, 3.94, 20.934], [0.454, 7.396, 24.444], [4.257, 8.671, 16.137], [9.894, 8.182, 14.813], [5.632, 5.675, 20.316], [2.403, 0.29, 17.051], [0.211, 2.224, 20.256], [0.498, 5.64, 22.487], [4.508, 7.435, 20.81], [1.748, 5.644, 24.075], [7.003, 5.646, 24.076], [9.68, 7.37, 20.746], [2.282, 9.445, 19.558], [4.068, 2.822, 18.638], [9.585, 0.397, 22.971], [3.22, 9.149, 22.691], [2.896, 0.397, 24.506], [3.22, 5.648, 22.689], [0.495, 2.144, 22.489], [8.151, 0.395, 24.498], [4.336, 0.397, 22.982], [9.406, 1.648, 18.888], [5.969, 9.169, 20.294], [8.442, 7.426, 18.877], [0.523, 9.043, 20.404], [4.336, 3.899, 22.979], [1.133, 10.246, 15.0], [5.825, 9.632, 16.899], [7.377, 0.162, 20.17], [0.497, 9.142, 22.489], [8.468, 2.145, 22.682], [1.749, 2.146, 24.075], [2.894, 7.396, 24.504], [0.28, 5.556, 20.282], [10.046, 9.852, 14.217], [3.988, 5.915, 14.069], [6.714, 4.397, 19.179], [5.735, 4.92, 13.465], [5.917, 2.451, 20.057], [5.732, 1.823, 14.394], [7.217, 9.055, 18.32], [1.69, 1.294, 15.787], [7.314, 6.45, 17.654], [8.863, 1.892, 16.167], [5.203, 7.582, 13.86], [8.516, 0.12, 18.785], [2.009, 7.562, 17.525], [9.681, 9.205, 18.821], [7.536, 5.554, 15.239], [7.94, 6.602, 12.814], [1.827, 2.86, 12.827], [4.716, 3.98, 20.947], [2.798, 2.048, 14.704], [10.15, 0.3, 20.921], [1.956, 1.567, 19.75], [8.987, 3.612, 16.998]]}, "structure_after_r2SCAN": {"cell_angstrom": [10.5, 10.5, 30.0], "elements": "O O Si O O O O O O O Si O O O Si Si O O Si Si O O Si Si O O Si O Si Si O Si Si Si Si Si O Si Si O Si O Si O O O O O Si O O O O O O Si O O O O O O O Si O O Si O O O O O O Hf Hf Hf O O O Hf O O O O O Hf O O O Hf Hf Hf O O O Hf O O O O O Hf O O O O O O O Hf O O O O Hf O Hf O O Hf Hf O O O Hf O O O O O Hf O Hf Hf Hf Hf O Hf O O O Hf O Hf Ge Bi O O Bi Bi O Ge O Ge O Ge O O O O Bi O O O O O", "tags": "1010001011010010111101101000001110001111111110101111000010000010000101112211222121112211111212222121121221212212111112122111222222211112111222211111111111111111111111", "positions_angstrom": [[8.51, 8.336, 10.46], [10.096, 2.97, 6.418], [0.963, 10.005, 11.571], [10.276, 7.886, 8.541], [8.275, 9.634, 7.898], [0.673, 5.413, 7.66], [8.668, 5.25, 10.479], [6.567, 9.819, 5.753], [1.227, 6.454, 10.13], [1.105, 0.974, 12.186], [7.968, 6.648, 6.767], [3.584, 0.312, 10.156], [10.433, 0.871, 7.963], [6.603, 4.826, 8.759], [5.666, 9.022, 13.18], [10.237, 1.318, 6.408], [2.437, 4.01, 16.555], [8.148, 3.948, 13.242], [7.598, 2.984, 12.041], [1.23, 5.704, 11.542], [8.426, 7.992, 5.911], [3.434, 2.606, 11.526], [7.338, 5.294, 13.719], [3.906, 7.888, 8.317], [4.714, 9.861, 12.185], [9.047, 0.356, 5.784], [1.273, 0.52, 8.794], [5.052, 3.951, 6.938], [8.095, 9.594, 6.285], [8.754, 8.41, 8.85], [6.593, 3.874, 11.11], [3.701, 9.455, 10.988], [3.322, 1.9, 10.085], [2.573, 0.771, 6.254], [4.541, 2.48, 7.388], [5.128, 10.182, 6.418], [2.302, 9.085, 11.739], [0.338, 6.708, 14.228], [7.585, 7.569, 11.6], [7.072, 8.871, 12.414], [7.035, 5.18, 10.255], [6.861, 1.678, 12.59], [3.808, 3.799, 17.404], [2.663, 5.381, 12.221], [0.223, 6.347, 12.643], [2.347, 10.496, 7.689], [0.402, 2.089, 15.924], [4.578, 6.407, 8.168], [9.608, 3.924, 10.396], [0.543, 4.228, 11.125], [6.519, 6.633, 10.768], [8.933, 2.659, 11.149], [7.896, 7.128, 8.336], [5.435, 1.147, 7.1], [3.135, 2.264, 6.592], [9.962, 4.317, 7.38], [5.928, 9.956, 14.53], [4.354, 2.448, 8.995], [2.32, 7.533, 8.078], [6.473, 6.124, 6.41], [8.878, 5.3, 6.657], [1.109, 0.936, 5.573], [4.112, 8.354, 9.877], [0.96, 6.769, 8.554], [9.624, 3.639, 8.827], [4.681, 8.892, 7.303], [5.628, 5.337, 7.561], [1.81, 1.924, 9.455], [3.78, 10.468, 5.494], [10.219, 9.345, 12.388], [5.096, 3.882, 16.38], [0.748, 10.036, 9.961], [5.758, 5.176, 22.067], [7.012, 1.674, 23.648], [2.351, 8.506, 15.882], [3.387, 0.226, 18.662], [8.481, 5.178, 22.253], [5.758, 1.674, 22.066], [5.72, -0.075, 24.023], [3.191, 7.086, 18.766], [5.719, 6.931, 24.022], [1.655, 6.611, 19.928], [0.196, 5.412, 15.182], [9.803, 5.531, 18.06], [0.466, 3.426, 24.014], [9.597, 6.926, 22.541], [7.08, 6.936, 20.155], [4.679, 8.507, 18.334], [5.15, 0.365, 17.419], [0.392, 4.129, 16.754], [7.052, 4.171, 16.761], [7.014, 8.673, 23.648], [4.574, -0.192, 20.33], [3.233, 1.677, 22.262], [5.761, 8.671, 22.064], [9.595, 3.426, 22.54], [0.466, -0.074, 24.015], [0.926, 3.606, 18.693], [8.482, 8.675, 22.254], [1.845, 7.349, 14.358], [7.9, 0.058, 16.786], [4.345, 6.929, 22.552], [9.098, 0.535, 14.527], [8.162, 6.924, 24.071], [2.907, 3.426, 24.074], [7.134, 2.26, 15.548], [5.719, 3.428, 24.023], [4.057, 5.164, 18.406], [8.16, 3.426, 24.066], [1.757, 8.675, 23.648], [9.708, 3.459, 20.495], [0.465, 6.926, 24.015], [4.241, 8.342, 15.786], [9.826, 7.957, 14.704], [5.756, 5.247, 19.789], [2.416, -0.012, 16.809], [0.205, 1.759, 19.829], [0.508, 5.17, 22.058], [4.54, 6.933, 20.38], [1.759, 5.174, 23.647], [7.014, 5.176, 23.648], [9.677, 6.907, 20.333], [2.248, 9.009, 19.147], [3.899, 2.395, 18.23], [9.596, -0.073, 22.542], [3.23, 8.679, 22.262], [2.906, -0.073, 24.077], [3.231, 5.178, 22.261], [0.505, 1.674, 22.06], [8.162, -0.075, 24.07], [4.346, -0.073, 22.553], [9.592, 1.065, 18.27], [5.96, 8.701, 19.939], [8.363, 6.943, 18.594], [0.513, 8.566, 19.988], [4.347, 3.428, 22.551], [1.101, 9.992, 14.822], [5.819, 9.305, 16.63], [7.392, -0.305, 19.759], [0.507, 8.671, 22.06], [8.478, 1.675, 22.254], [1.759, 1.676, 23.646], [2.905, 6.926, 24.075], [0.266, 5.097, 19.869], [10.009, 9.612, 14.094], [3.978, 5.908, 13.954], [6.831, 3.665, 18.84], [5.765, 4.894, 13.474], [5.857, 1.938, 19.664], [5.589, 1.705, 14.227], [7.192, 8.502, 17.942], [1.73, 1.028, 15.559], [6.816, 5.854, 17.91], [8.739, 1.514, 16.037], [5.027, 7.572, 13.35], [8.547, -0.38, 18.412], [2.024, 7.121, 17.156], [9.671, 8.693, 18.399], [7.546, 5.466, 15.31], [7.947, 6.556, 12.859], [1.823, 2.783, 12.821], [4.781, 3.577, 20.496], [2.882, 1.69, 14.461], [10.095, -0.157, 20.454], [2.003, 1.179, 19.605], [8.966, 3.208, 16.728]]}, "run_times": ["melt and quench of 2 cells with the learned potential PET-MAD, 64 runs (166 atoms): 2,166 to 7,622 s each on 4 vCPUs (AMD EPYC, Intel Xeon).", "r²SCAN relaxation, 128 runs (166 atoms): 136 to 1,329 s each on 16 vCPUs (AMD EPYC, Intel Xeon).", "HSE06 single point, 4 runs (166 atoms): 404 to 640 s each on 16 vCPUs (AMD EPYC, Intel Xeon)."]}